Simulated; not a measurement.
{"formula": "Ti5CrRh4", "space_group": "P4/mmm", "property": "plasma frequency and Fermi velocity", "method": {"name": "r²SCAN", "program": "The DFT code and BoltzTraP2 26.3.1", "known_error": "In our tests on 28 metals, its plasma frequencies missed the measured ones by 13% in the median and were mostly too high, most of all in the magnets Fe and FeSn, at 1.7 and 2.6 times the measured."}, "notes": ["BoltzTraP2 interpolated the bands from 3255 irreducible k-points. The sums over the Fermi surface are at 300 K, without spin–orbit coupling. The plasma frequency is Drude's, unscreened. All electrons are taken to have one mean free path λ, which isn't calculated. Correlations that make electrons heavier are left out.", "These are the figures of the magnetic order that is given, and can change much with that order.", "The remaining notes are on the crystal's structure and ground state.", "r²SCAN puts the magnetic metals Cr, Fe and Co too low in energy beside many of their compounds, so one that has been made can seem unstable, most of all where that element is among its competing phases.", "r²SCAN can give a metal moments that are too large, or that the real one lacks, and can choose the wrong order."], "caution": "The crystal's structure or ground state is in some doubt; see the notes after the results.", "values": {"plasma_frequency_eV": 4.1, "rms_fermi_velocity_1e5_m_per_s": 3.32, "resistivity_times_mean_free_path_1e-16_ohm_m2": 10.2, "lowest_plasma_frequency_eV": 1.77, "highest_plasma_frequency_eV": 4.86, "resistivity_times_mean_free_path_along_best_axis_1e-16_ohm_m2": 7.35, "resistivity_times_mean_free_path_along_worst_axis_1e-16_ohm_m2": 47.0}, "structure": {"cell": {"a": 3.094, "c": 15.201}, "sites": [["Ti", "1a", 0, 0, 0], ["Ti", "2g", 0, 0, 0.201], ["Ti", "2g", 0, 0, 0.4053], ["Cr", "1d", 0.5, 0.5, 0.5], ["Rh", "2h", 0.5, 0.5, 0.1004], ["Rh", "2h", 0.5, 0.5, 0.2979]], "relaxed_in": "r²SCAN", "starting_structure": "a calculated one from the Alexandria database"}, "ground_state": {"method": "r²SCAN", "program": "dft", "energy_above_hull_meV_per_atom": 35, "magnetic_order": "antiferromagnetic", "kind_of_order_is_decided_in_this_method": false}, "notes_on_the_results": {"notes": ["The plasma frequency is 4.86 eV in the ab plane and 1.77 along c, with a root mean square of 4.10. On their own k-mesh, these sums have 0.85 states per eV and atom at the Fermi level.", "The resistivity times λ is 7.35 × 10⁻¹⁶ Ω m² in the ab plane and 47.0 along c, with a harmonic mean of 10.2.", "The remaining notes are on the crystal's structure and ground state.", "The magnetic order is undecided, since the lowest states are too close to rank with confidence."]}, "run_times": {"this_property": ["r²SCAN single point with band energies, 31 runs (20 atoms, 338 k-points, spin-polarised): from 42 s (bands at 42 k-points) to 2.4 min (bands at 295 k-points) on 16 vCPUs (AMD EPYC), summing to 49 min.", "BoltzTraP2, band interpolation and Boltzmann transport, 5 runs (20 atoms): from 5 s (38 bands, 42 irreducible k-points) to 21 s (40 bands, 1,265 irreducible k-points) on 4 vCPUs (AMD EPYC), summing to 46 s.", "BoltzTraP2, band interpolation and Boltzmann transport (20 atoms, 40 bands, 3,255 irreducible k-points): 90 s on 32 vCPUs (AMD EPYC).", "Together these used 14 vCPU-hours."]}}